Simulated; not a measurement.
{"formula": "SrNiGa2", "space_group": "Cmcm", "property": "Bader charges", "method": {"name": "r²SCAN, with Bader's analysis of the density", "program": "our DFT code", "known_error": "In our tests on over 100 crystals, our DFT code's and VASP's mean charges of an element differed by 0.01 e in the median, and by about 0.3 e at most, in perchlorates, where our DFT code's match a calculation with all the electrons."}, "notes": ["A Bader charge is not an oxidation state: in a salt it's usually smaller, and in an alloy it also counts how the atoms share the space.", "Our own script averages the atoms' charges, and gives any maximum of the density on a bond between two like atoms of a non-metal or metalloid to those atoms.", "Electrons between the atoms, as in an electride, count as an atom's unless the density has a maximum there."], "structure": {"cell": {"a": 4.042, "b": 11.245, "c": 7.065}, "sites": [["Sr", "4c", 0, 0.0466, 0.25], ["Ni", "4c", 0, 0.7773, 0.25], ["Ga", "8f", 0, 0.3204, 0.0606]], "relaxed_in": "r²SCAN", "starting_structure": "a calculated one from the Alexandria database"}, "values": {"mean_charges_e": {"Sr": 1.33, "Ni": -0.72, "Ga": -0.31}, "mean_basin_volumes_Å3": {"Sr": 19.8, "Ni": 17.1, "Ga": 21.7}}, "ground_state": {"method": "r²SCAN", "program": "our DFT code", "energy_above_hull_meV_per_atom": 22, "magnetic_order": "none"}, "run_times": {"this_property": ["Our DFT code, r²SCAN single point with Bader charges (8 atoms, 540 k-points): 26 s on 4 vCPUs (AMD EPYC)."]}}